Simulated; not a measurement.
{"formula": "Mn3Co8Si5", "space_group": "Pm-3m", "property": "magnetic moments under pressure", "method": {"name": "r²SCAN, from cells of slightly less and more volume with the shape and atoms relaxed, at 0 K", "program": "dft", "known_error": "In our tests of r²SCAN on three strongly magnetic metals, the net moment's fall with pressure was within 12% of the measured one in two of them, but three times too small in YFe₂, and in 29 crystals whose d ln m/d ln V was 1 or more, another meta-GGA found no magnetic order in half, and typically differed by a factor of two in the rest."}, "notes": ["The remaining notes are on the crystal's structure and ground state.", "r²SCAN puts the magnetic metals Cr, Fe and Co too low in energy beside many of their compounds, so one that has been made can seem unstable, most of all where that element is among its competing phases.", "r²SCAN can give a metal moments that are too large, or that the real one lacks, and can choose the wrong order."], "structure": {"cell": {"a": 5.571}, "sites": [["Mn", "3c", 0, 0.5, 0.5], ["Co", "8g", 0.2446, 0.2446, 0.2446], ["Si", "1a", 0, 0, 0], ["Si", "1b", 0.5, 0.5, 0.5], ["Si", "3d", 0.5, 0, 0]], "relaxed_in": "r²SCAN", "starting_structure": "a calculated one, made by putting other elements into a structure from the Materials Project or the Crystallography Open Database and relaxing it with the learned potential PET-OMat"}, "values": {"log_moment_slope_with_log_volume": 0.32, "hydrostatic_bulk_modulus_GPa": 237}, "ground_state": {"method": "r²SCAN", "program": "dft", "energy_above_hull_meV_per_atom": 5, "magnetic_order": "ferromagnetic"}, "notes_on_the_results": {"notes": ["With 2% less and more volume (steps of 0.02 in ln V), and the shape and atoms relaxed, in the same magnetic order, the pressure changes by +4.96 and −4.51 GPa, which is a bulk modulus of 237 GPa.", "The integral of the spin density's size, which is 1.24 μB per atom, changes by −0.63% when squeezed and by +0.64% when stretched, so d ln m/d ln V is 0.32. The net moment changes by 0.000 and +0.001 μB per formula unit."]}, "run_times": {"this_property": ["r²SCAN relaxation in a fixed cell, 3 runs (16 atoms, 500 k-points, spin-polarised, 3 steps): 15 to 18 s each on 16 vCPUs (AMD EPYC), summing to 50 s."]}}